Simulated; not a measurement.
{"material": "amorphous B₆₇Si₁₈Li₁₅ oxide", "family": "silicate glasses and oxynitrides", "design": {"base": "B", "second": "Li", "second_percent": 15, "third": "Si", "third_percent": 18, "fourth": null, "fourth_percent": 0, "nitrogen": 0}, "nominal_atomic_percent": {"B": 27.46, "Li": 6.15, "O": 59.02, "Si": 7.38}, "method": "One cell of this glass, which learned potentials quenched from the melt and DFT then relaxed. One cell's values scatter about the glass's. Springs kept the hot anions from pairing. So fast a quench leaves more disorder than a real glass has, and the composition may really crystallise or unmix. VASP then calculated the cells in r²SCAN+rVV10 at one k-point, without spin. A cell counts as relaxed if no force is over 0.15 eV/Å. A learned potential proposes how the ions follow a strain or a field, and directions in which it slides are pinned. That can leave one cell's modulus a fifth too high. The moduli are Voigt's averages, an upper bound. Neighbours are counted within 1.32 times the cation's usual distance to its three nearest anions, and their means are over the cations. The mean bond length averages each kind of bond's median. The formation energy is from the elements' crystals and molecules, whose runs had their own cutoff and k-meshes, with no correction. The electrons' responses are plain r²SCAN's. The spectrum is of independent electrons on a finer mesh, with the empty bands raised by HSE06's shift. Tauc's line is fitted where α is 30,000 to 200,000 per cm, and no gap is given where it ends well below the cells' lowest transitions. The index is at 633 nm, from ε∞ in a finite field, with that spectrum's dispersion.", "check_against_measurements": {"summary": "Against measurements on dense films and bulk glasses of oxides and oxynitrides, this method's mean error, and its root-mean-square error in a change, were: density 1% low and 5% (45 cases); Young's modulus 18% low and 21% (29 cases); index 1% high and 3% (34 cases); dielectric constant κ 3% low and 37% (76 cases); Tauc gap 13% low and 23% (31 cases, and 1 with no value). Over amorphous materials of all sorts, they were 1% high and 2% for 50 bond lengths, and 1% high and 13% for 53 coordination numbers. No formation energy or thermal conductivity was compared.", "properties": {"density": {"bar": "met", "least_change_taken_as_resolved": "12%"}, "Young's modulus": {"bar": "missed, with an error in a change of 21% (23% among films), against a bar of 11% and 64% for predicting no change", "least_change_taken_as_resolved": "26%"}, "refractive index": {"bar": "missed, with an error in a change of 4.1% among films, against a bar of 3.5% and 19% for predicting no change", "least_change_taken_as_resolved": "7%"}, "dielectric constant κ": {"bar": "missed, with an error in a change of 37% (45% among films), against a bar of 15% and 90% for predicting no change", "least_change_taken_as_resolved": "57%"}, "Tauc gap": {"bar": "missed, with an error in a change of 23%, against a bar of 9% and 39% for predicting no change", "least_change_taken_as_resolved": "26%"}, "mean bond length": {"bar": "missed, with an error in a change of 2.7% among films, against a bar of 2% and 22% for predicting no change", "least_change_taken_as_resolved": "4%"}, "mean coordination number": {"bar": "missed, with an error in a change of 13% (15% among films), against a bar of 10% and 69% for predicting no change", "least_change_taken_as_resolved": "17%"}}}, "atoms_in_the_cell": {"B": 28, "Li": 6, "O": 59, "Si": 7}, "density_g_per_cm3": 1.931, "youngs_modulus_gpa": 36.458, "mean_coordination": 3.317, "mean_bond_length_angstrom": 1.517, "formation_energy_ev_per_atom": -2.612, "static_dielectric_constant": 3.994, "refractive_index": 1.471, "tauc_gap_ev": 7.614, "bulk_modulus_gpa": 26.837, "shear_modulus_gpa": 14.313, "electronic_dielectric_constant": 2.139, "hse06_gap_between_levels_at_gamma_ev": 6.167, "failures": [], "structure_from_the_learned_potential": {"cubic_cell_side_angstrom": 10.796, "positions_angstrom": {"B": [[7.358, 4.179, 2.353], [10.069, 2.316, 2.871], [5.234, 1.207, 1.375], [9.848, 10.714, 3.164], [7.157, 5.422, 7.327], [5.424, 5.776, 2.352], [2.982, 5.554, 6.753], [8.655, 8.36, 4.656], [0.753, 5.253, 5.769], [9.556, 7.383, 0.183], [8.107, 9.816, 6.512], [5.961, 1.147, 3.682], [9.159, 3.539, 0.801], [2.023, 7.571, 9.461], [9.568, 7.92, 6.793], [0.896, 4.065, 2.845], [10.631, 6.98, 8.804], [3.487, 0.469, 7.748], [1.928, 7.294, 5.477], [2.013, 10.06, 9.248], [0.584, 6.016, 1.43], [3.949, 6.176, 9.077], [5.271, 4.983, 5.972], [1.216, 0.762, 6.627], [5.726, 8.228, 2.479], [5.845, 4.757, 9.123], [1.773, 1.652, 9.019], [9.271, 4.364, 6.551]], "Li": [[5.892, 0.466, 6.102], [10.027, 6.179, 4.175], [10.218, 0.241, 8.723], [7.251, 1.247, 8.466], [1.524, 4.53, 8.489], [9.125, 1.444, 6.765]], "O": [[1.507, 8.832, 9.635], [9.48, 7.629, 5.453], [7.945, 9.412, 5.147], [9.702, 1.204, 3.569], [10.286, 4.79, 5.57], [9.581, 7.165, 9.637], [5.946, 5.866, 6.793], [8.279, 5.441, 6.594], [8.865, 8.955, 7.322], [2.793, 6.967, 6.444], [5.045, 0.173, 4.033], [6.145, 6.928, 2.496], [1.253, 0.372, 9.543], [0.134, 5.158, 2.425], [3.342, 5.36, 8.173], [0.822, 2.706, 9.059], [1.787, 0.391, 5.428], [9.881, 4.081, 7.812], [9.699, 3.836, 10.398], [2.209, 1.294, 7.536], [3.943, 4.958, 5.856], [1.088, 6.327, 4.913], [9.048, 10.224, 2.168], [8.508, 8.102, 0.663], [6.724, 1.679, 4.678], [6.048, 4.578, 2.352], [3.044, 2.002, 9.595], [5.182, 5.867, 9.591], [2.227, 3.979, 2.621], [4.485, 8.631, 2.843], [7.591, 0.141, 6.954], [7.96, 3.731, 3.493], [1.679, 4.815, 6.639], [4.355, 0.18, 1.518], [9.043, 1.733, 8.844], [1.798, 8.579, 5.054], [8.642, 7.92, 3.359], [3.144, 10.132, 8.5], [2.515, 10.272, 3.18], [10.529, 6.99, 1.05], [0.26, 3.051, 3.46], [5.287, 3.512, 9.153], [3.337, 7.294, 9.593], [7.103, 4.882, 8.589], [3.61, 3.987, 0.367], [10.781, 9.911, 3.754], [9.67, 2.536, 1.584], [1.837, 5.901, 0.935], [10.494, 7.207, 7.474], [5.285, 1.909, 0.23], [6.653, 9.182, 2.144], [8.051, 4.258, 1.187], [8.513, 3.134, 6.003], [4.082, 5.851, 2.202], [4.636, 0.788, 7.288], [10.758, 0.599, 6.953], [6.087, 1.585, 2.396], [6.018, 4.06, 5.263], [1.088, 6.571, 9.211]], "Si": [[4.085, 10.206, 2.919], [1.483, 9.996, 4.396], [9.986, 3.002, 9.007], [2.992, 4.9, 1.517], [8.236, 8.837, 2.065], [4.239, 2.839, 10.2], [7.324, 3.206, 4.911]]}}, "structure_relaxed_by_dft": {"cubic_cell_side_angstrom": 10.849, "positions_angstrom": {"B": [[7.484, 4.253, 2.511], [10.417, 2.453, 3.006], [4.941, 1.612, 1.67], [10.056, 0.059, 3.325], [7.113, 5.277, 7.347], [5.647, 5.973, 2.079], [2.959, 5.396, 6.749], [8.74, 8.422, 4.563], [0.706, 5.064, 5.824], [9.66, 7.712, 0.112], [8.203, 9.801, 6.497], [5.994, 1.121, 3.781], [9.279, 3.523, 0.933], [1.989, 7.53, 9.459], [9.575, 7.813, 6.715], [1.06, 4.317, 2.799], [10.632, 6.995, 8.782], [3.51, 0.42, 7.82], [1.884, 7.099, 5.43], [2.01, 10.04, 9.304], [0.558, 6.294, 1.46], [3.935, 6.121, 9.04], [5.232, 4.776, 5.989], [1.247, 0.633, 6.725], [5.876, 8.45, 2.157], [5.8, 4.667, 9.179], [1.743, 1.593, 9.102], [9.264, 4.264, 6.666]], "Li": [[5.931, 0.32, 6.163], [10.016, 5.992, 4.259], [10.258, 0.136, 8.779], [7.327, 1.108, 8.514], [1.5, 4.495, 8.589], [9.183, 1.366, 6.85]], "O": [[1.492, 8.801, 9.643], [9.451, 7.547, 5.357], [8.089, 9.49, 5.111], [10.198, 1.338, 3.761], [10.273, 4.642, 5.67], [9.649, 7.392, 9.632], [5.903, 5.689, 6.787], [8.258, 5.344, 6.649], [8.947, 8.889, 7.262], [2.759, 6.808, 6.398], [5.135, 0.068, 4.054], [6.319, 7.168, 2.031], [1.238, 0.292, 9.609], [0.177, 5.313, 2.368], [3.344, 5.269, 8.159], [0.785, 2.638, 9.123], [1.875, 0.076, 5.629], [9.858, 4.038, 7.947], [9.724, 3.724, 10.524], [2.218, 1.236, 7.625], [3.902, 4.765, 5.855], [1.038, 6.105, 4.914], [9.114, 10.591, 2.387], [8.808, 8.681, 0.553], [6.877, 1.514, 4.743], [6.273, 4.874, 2.556], [2.989, 1.957, 9.732], [5.184, 5.845, 9.542], [2.377, 4.327, 2.479], [4.606, 8.769, 2.528], [7.661, 0.032, 7.012], [8.023, 3.699, 3.644], [1.643, 4.661, 6.696], [4.243, 0.439, 1.627], [9.083, 1.637, 8.936], [1.722, 8.355, 4.936], [8.72, 8.127, 3.228], [3.162, 10.137, 8.585], [2.591, 10.2, 3.298], [10.446, 7.123, 1.039], [0.54, 3.282, 3.494], [5.198, 3.458, 9.38], [3.307, 7.241, 9.537], [7.041, 4.694, 8.594], [3.065, 4.391, 10.776], [0.03, 9.94, 3.839], [9.886, 2.617, 1.764], [1.852, 6.425, 1.065], [10.459, 7.063, 7.428], [4.695, 2.624, 0.837], [6.786, 9.468, 1.992], [8.168, 4.239, 1.331], [8.515, 3.022, 6.152], [4.349, 5.936, 1.701], [4.653, 0.736, 7.341], [10.823, 0.543, 7.011], [5.933, 1.817, 2.609], [5.988, 3.806, 5.357], [1.03, 6.547, 9.205]], "Si": [[4.129, 10.278, 2.896], [1.534, 9.865, 4.473], [10.0, 2.93, 9.115], [2.978, 5.262, 1.291], [8.388, 9.195, 2.027], [3.935, 3.068, 10.332], [7.371, 3.077, 5.011]]}}, "run_times": ["melt and quench on the learned potential PET-MAD-S 1.6 (with VASP's single points, to correct its pressure), 6 runs (99 to 103 atoms): 2,539 to 8,258 s each on 4 vCPUs (AMD EPYC, Intel Xeon).", "r²SCAN+rVV10 relaxation in VASP, 6 runs (99 to 103 atoms): 300 to 1,458 s each on 16 vCPUs (AMD EPYC, Intel Xeon).", "r²SCAN response to a field in VASP, 4 runs (99 to 103 atoms): 634 to 1,350 s each on 16 vCPUs (AMD EPYC, Intel Xeon).", "r²SCAN response to a field in VASP (again, by damped steps, as the Born charges had missed their sum rule), 3 runs (100 to 103 atoms): 1,164 to 1,653 s each on 16 vCPUs (AMD EPYC).", "r²SCAN+rVV10 force constants in VASP, 4 runs (99 to 103 atoms): 407 to 702 s each on 16 vCPUs (AMD EPYC).", "r²SCAN+rVV10 elastic constants in VASP, 5 runs (100 to 103 atoms): 606 to 1,273 s each on 16 vCPUs (AMD EPYC, Intel Xeon).", "HSE06 levels in VASP, 4 runs (99 to 103 atoms): 105 to 154 s each on 16 vCPUs (AMD EPYC).", "r²SCAN optical spectrum in VASP, 4 runs (99 to 103 atoms): 349 to 671 s each on 16 vCPUs (AMD EPYC).", "r²SCAN+rVV10 elastic constants in VASP, with no result: 1,151 s on 16 vCPUs (AMD EPYC)."]}